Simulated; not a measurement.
{"film": "amorphous Ga–Zn oxide (Ga:Zn = 2:1)", "defect": "one added H", "method": "Plane-wave PAW DFT in VASP 6.6.1, with the potentials In_d, Ga_d_GW, Zn, O and H, at 450 eV, in a periodic amorphous cell of about 72 metal atoms, made self-consistent at the one k-point (¼, ¼, ¼). Each run begins with a rough one in PBEsol, which in a charged cell gives a BRMIX warning, as it starts from neutral atoms. Every run is a single point at a structure that r²SCAN relaxed in our DFT code, in a cell that a learned potential had quenched. A defect's structure is a minimum from a search about one site. It needn't be the lowest there, nor its charge the stable one. The cell has one defect for about 100 O, and a uniform background cancels any charge. Its O are matched to the perfect film's by the least movement, which also names any vacant site, and a distance from the defect is from the nearest of that site and its H. r²SCAN and LAK are meta-GGAs, and HSE06 is a screened hybrid. A quadrupole coupling, as NMR sees it, is C_Q = eQV_zz/h, where V_zz is the largest principal value in size of the electric field gradient at the nucleus, with the atoms at rest and no spin. η is that tensor's asymmetry, from 0 to 1, and near 1 the sign of C_Q means little. Q is 2.85783 for ²H, −25.58 for ¹⁷O, 772 for ¹¹⁵In, 107 for ⁷¹Ga and 122 for ⁶⁷Zn, in mb (Pyykkö, Mol. Phys. 116, 1328, 2018), the last good to 8%. The cores are frozen, so their polarisation is left out. The atoms described are any H, any hydroxyl's O, the nearest metal to any H on metal and, where electrons are trapped, the nearby metal or pair of metals whose spheres gain most s electrons in r²SCAN. Beside an H, those must also match the metals that hold the electrons in our DFT code. If that leaves no O or no metal, the most changed one is added, which is that within 4 Å whose 1s level the defect moves most, up or down. In, Ga and Zn count as bonded to O within 2.65, 2.35 and 2.5 Å, and to H within 2.45, 2.2 and 2.25, and H to O within 1.3.", "film's_making": "The film is modelled by 8 cubic, periodic and stoichiometric cells of 168 atoms, with no surface and no hydrogen of their own. A learned potential cooled each from a melt, at 10 K/ps from 1,900 to 700 K, at no pressure. r²SCAN relaxed the cells to zero pressure, though a cube keeps a shear stress of about 1 GPa, and aged them: it put a vacancy (neutral, and +2) or a proton at each O, or a hydride beside each metal atom, relaxed, undid that and relaxed again, and kept any form that was over 0.04 eV lower with no O–O or metal–metal bond. A wider search can still find lower ones. A sputtered or ALD film isn't made so, and its structure may differ.", "known_errors": "Against PySCF's r²SCAN with all electrons in 11 small molecules, the gradients at In, Ga and Zn were on average 10 to 12% too small with the usual potentials, and 2 to 4% with semicore ones, which free the next s and p shells. With either they were about 4% too small at O, and 3% too large at H. In four cells of amorphous InGaZnO₄, semicore potentials raised In's by 10%, Ga's by 9% and Zn's by 4%. No value here is corrected for that. In five defects' cells with the usual potentials, a cutoff of 600 eV or four k-points moved an element's in r²SCAN by under 1% on average. No larger cell was tried, and no second code has repeated a film.", "lab_check": "Against seven measured couplings of Zn, Ga and O in crystalline oxides and hydroxides, r²SCAN's median miss was 20%, which misses our bar of 15%, LAK's 20% and HSE06's 18%. r²SCAN's were 20 to 26% too small at three Ga, 43% at the one Zn, and up to 17% too large at three O. With semicore potentials, which we tried afterwards, its median miss was 18%. We found none at In or H, or in a film.", "series": "Quadrupole couplings: added H atoms in amorphous Ga–Zn oxide (Ga:Zn = 2:1)", "cell": {"name": "cell 4, site 103", "atoms_with_no_defect": "Ga48 Zn24 O96", "side_Å": 12.8, "film's_density_g/cm³": 5.08}, "charge": "−1", "hydrogen_is": "H on metal", "atoms_within_4_Å_of_the_defect_or_described_below,_by_their_numbers_in_this_cell,_xyz_in_Å": "H 168: 0.00 0.00 0.00; Ga 40: -1.01 0.32 1.11; O 93: 0.47 -2.15 -1.10; O 78: -1.57 0.35 -2.03; Ga 30: -0.96 -1.37 -2.00; O 103: -0.05 0.23 2.69; Ga 31: 2.19 -1.44 -0.84; O 92: -1.60 2.10 0.94; O 163: 1.07 1.89 -1.87; O 119: 2.89 0.24 -0.21; O 156: -2.45 -0.79 1.44; Ga 28: 2.30 1.99 -0.49; Zn 49: 1.43 -1.02 2.60; O 116: 2.28 -1.96 1.06; Zn 67: -2.09 2.34 -1.00; O 86: -2.01 -2.54 -1.00; Zn 53: -0.12 3.33 1.45; O 157: 1.73 3.15 0.77; Ga 23: -0.46 -3.67 -0.32; Ga 24: -3.27 -1.79 0.10; O 121: 2.17 -1.08 -2.86; Zn 55: 2.03 0.81 -3.15; O 113: -0.99 -3.55 1.47", "about_this_form": ["This form came from a search for H on metal, which usually isn't the lowest at this charge: in r²SCAN a hydroxyl beside a metal–metal bond is often lower.", "The film doesn't go back once this defect is undone, so its changes include a lasting rearrangement."], "nuclei": [{"nucleus": "²H of atom 168", "is": "an H on metal", "neighbours_(and_how_many_O_each_metal_has)": "Ga at 1.54 Å (3 O); nearest O at 2.46 and 2.59 Å", "C_Q_MHz": {"r²SCAN": 0.083, "LAK": 0.086, "HSE06": 0.083}, "η": {"r²SCAN": 0.08, "LAK": 0.08, "HSE06": 0.08}}, {"nucleus": "¹⁷O of atom 121", "is": "the most changed O within 4 Å", "neighbours_(and_how_many_O_each_metal_has)": "Zn at 1.92 Å (4 O), Zn at 2.00 Å (4 O), Ga at 2.04 Å (5 O), Ga at 2.05 Å (5 O)", "from_the_defect_Å": 3.74, "in_the_perfect_film": "Ga at 1.99 Å (5 O), Zn at 1.99 Å (4 O), Ga at 2.02 Å (5 O), Zn at 2.13 Å (4 O)", "moved_from_there_Å": 0.94, "in_the_perfect_film_in_r²SCAN": {"C_Q_MHz": 2.29, "η": 0.76}, "C_Q_MHz": {"r²SCAN": -2.11, "LAK": -2.03, "HSE06": -2.11}, "η": {"r²SCAN": 0.74, "LAK": 0.77, "HSE06": 0.72}}, {"nucleus": "⁷¹Ga of atom 40", "is": "the nearest metal to an H on metal", "neighbours": "O at 1.84, 1.85 and 1.88 Å; H at 1.54 Å; nearest metal Zn at 3.11 Å", "from_the_defect_Å": 1.54, "in_the_perfect_film": "O at 1.83, 1.83, 1.84 and 1.88 Å; nearest metal Ga at 3.18 Å", "moved_from_there_Å": 0.23, "in_the_perfect_film_in_r²SCAN": {"C_Q_MHz": 6.2, "η": 0.24}, "C_Q_MHz": {"r²SCAN": -22.3, "LAK": -22.1, "HSE06": -22.8}, "η": {"r²SCAN": 0.2, "LAK": 0.2, "HSE06": 0.2}}], "other_atoms_within_4_Å": {"columns": "the atom (and its neighbours), its distance from the defect in Å, C_Q in MHz in the perfect film in r²SCAN, the same here in r²SCAN, LAK and HSE06, and η here in r²SCAN", "rows": ["O 93 (Ga3) 2.46 5.58 5.93 5.59 6.11 0.26", "O 78 (Ga2Zn) 2.59 5.73 5.78 5.40 6.01 0.57", "Ga 30 (4 O, was 5 O) 2.61 8.0 -17.2 -17.2 -18.0 0.83", "O 103 (Ga2Zn) 2.71 6.11 6.03 5.71 6.21 0.47", "Ga 31 (5 O) 2.75 -12.4 14.9 15.0 15.3 0.69", "O 92 (GaZn3) 2.80 3.35 2.47 2.39 2.53 0.35", "O 163 (Ga2Zn) 2.86 4.91 4.78 4.47 4.91 0.76", "O 119 (Ga2Zn) 2.91 5.17 5.10 4.83 5.25 0.46", "O 156 (Ga2Zn) 2.95 5.56 5.57 5.20 5.75 0.31", "Ga 28 (4 O) 3.08 11.6 -12.3 -12.3 -12.9 0.53", "Zn 49 (4 O) 3.14 -10.4 -15.8 -16.0 -16.5 0.99", "O 116 (Ga2Zn) 3.18 5.11 4.45 4.17 4.62 0.40", "Zn 67 (4 O) 3.29 13.2 21.6 21.9 21.8 0.92", "O 86 (Ga3) 3.39 6.37 4.98 4.69 5.12 0.37", "Zn 53 (4 O) 3.64 8.8 11.5 11.8 11.9 0.28", "O 157 (Ga2Zn) 3.67 5.45 5.63 5.26 5.78 0.62", "Ga 23 (5 O, was 4 O) 3.71 9.9 -7.6 -7.8 -7.9 0.73", "Ga 24 (4 O) 3.73 -15.3 16.0 16.0 16.6 0.57", "Zn 55 (4 O) 3.84 16.6 21.8 22.1 22.3 0.75", "O 113 (Ga2Zn) 3.97 5.55 5.61 5.24 5.81 0.37"]}, "run_times": ["r²SCAN ground state, with core levels and field gradients, in VASP, 2 runs (168 to 169 atoms): 535 to 762 s each on 16 vCPUs (AMD EPYC, Intel Xeon).", "LAK ground state, with core levels and field gradients, in VASP (169 atoms): 543 s on 16 vCPUs (Intel Xeon).", "HSE06 ground state, with core levels and field gradients, in VASP (169 atoms): 3,269 s on 16 vCPUs (AMD EPYC)."]}